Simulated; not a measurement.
{"material": "amorphous Sr₀.₇Zr₀.₃O₁.₃ on monolayer WS₂", "family": "amorphous insulators on monolayer channels", "design": {"channel": "WS2", "host": "Sr", "guest": "Zr", "share": 0.3, "nitrogen": 0}, "what": "one periodic stack of partly crystallised Sr₀.₇Zr₀.₃O₁.₃ and monolayer WS₂, with two interfaces", "formula": "Sr33W12Zr14H8O65S24", "method": "A stack is periodic, with one perfect trigonal prismatic sheet of 12 formula units between the two faces of a film of the insulator. The film was melted and quenched alone by the learned potential PET-MAD, with every mass set to 25 u, and four hydrogens on each face, which extra anions balance (two H₂O in an oxide). Restraints kept it within 21 Å, the anions apart, and each hydrogen on an anion near its face. That potential, with D3's dispersion, laid the sheet on the film and set the stack's height. Then r²SCAN+rVV10 relaxed its atoms for up to about eight steps at Γ, and r²SCAN at one other k-point lined up the sheet and the film's middle by the potentials at their atoms. The insulator's edges are medians over 6 cells of the glass alone, which PET-MAD quenched and r²SCAN relaxed. They are from PBE0 with 1/ε∞ of exact exchange, in one snapshot of PET-MAD's zero-point and 300 K vibrations. The sheet is cut from the 2H crystal, as r²SCAN+rVV10 relaxes that. Its edges are the free sheet's in HSE06, each moved as spin–orbit coupling moves r²SCAN's. The code is our DFT code, but for the crystal, the spin–orbit shifts and the glass's ε∞, which are VASP's.", "check_against_measurements": {"summary": "This method failed its check, against 20 barriers for holes by photoemission on MoS₂ and WS₂ of one or more layers. A change of insulator was 1.31 eV off (root mean square), where 0.5 was allowed and predicting no change gives 1.28. The values were 1.0 eV off, and the worst, one each of TiO₂ and ZnO, 2.5 eV. Three changes of channel on silica were 0.95 eV off, against 0.57. Six conduction edges by internal photoemission were from 0.4 eV too low to 1.4 eV too high. These figures are from before hydrogen was tethered to the anions in the melt. The channel's gap, which the barrier for electrons subtracts, is unchecked, as are the density, the permittivity and the bonds.", "properties": {}}, "caveats": ["The barriers rest on the dipoles of the film's faces, which the potential and the assumed amount of hydrogen set, and the standard errors leave that out. The potential feels no long-range field, and nothing keeps a film unpolarised. So a stack's barriers are for the film's middle, between faces whose own can differ by 2 eV. An insulator that is grown on a sheet may meet it quite differently, and its screening of the sheet's gap isn't included.", "A stack has a gap if r²SCAN gives it over 0.3 eV at its one k-point. The others are averaged in, and the mean is unsound if they are the majority.", "By our own rule, a cell is partly crystallised if its cations' strongest Bragg peak is over half a perfect crystal's. Glassy ones have 0.15 to 0.4 of it, and some lie between.", "The hybrid's gaps of these glasses can miss those of real films by about 2 eV either way. Silica's is 9.9 eV against a measured 8.9 (Afanas'ev and Stesmans, 2000).", "The quick quench leaves defects in some films, such as molecules of water, or silicon with under four anions."], "this_stack": {"electron_barrier_ev": 3.588, "hole_barrier_ev": -0.591, "r2scan_gap_at_one_k_point_ev": 0.652}, "mean_of_all_stacks": {"electron_barrier_ev": 3.346, "hole_barrier_ev": -0.35, "percent_with_a_gap": 86.667}, "partly_crystallised": true, "strongest_bragg_peak_of_the_cations": 0.528, "closest_pair_across_without_hydrogen": {"atoms": "S–O", "angstrom": 2.94}, "hydrogens_on_no_anion": 0, "oxygens_with_two_or_more_hydrogens": 0, "quench_ps": 13.8, "structure_from_learned_potential": {"lattice_angstrom": [[10.97, 0.0, 0.0], [-5.485, 9.5, 0.0], [0.0, 0.0, 26.584]], "sites_fractional": [["W", 0.1582, 0.6893, 0.0538], ["S", 0.8266, 0.3581, 0.997], ["S", 0.8265, 0.3561, 0.1131], ["W", 0.3268, 0.0234, 0.0529], ["S", 0.9919, 0.6893, 0.9953], ["S", 0.9933, 0.6908, 0.1133], ["W", 0.1593, 0.1899, 0.0526], ["S", 0.8271, 0.8565, 0.9949], ["S", 0.8254, 0.8567, 0.1125], ["W", 0.3263, 0.5251, 0.0524], ["S", 0.9927, 0.1904, 0.9944], ["S", 0.9943, 0.1897, 0.1122], ["W", 0.4937, 0.8566, 0.053], ["S", 0.1573, 0.523, 0.9943], ["S", 0.1605, 0.5234, 0.1123], ["W", 0.4944, 0.3585, 0.0527], ["S", 0.158, 0.0207, 0.995], ["S", 0.1603, 0.0249, 0.1115], ["W", 0.6595, 0.6895, 0.0533], ["S", 0.3266, 0.3574, 0.9941], ["S", 0.3256, 0.3582, 0.1098], ["W", 0.8273, 0.0234, 0.0534], ["S", 0.494, 0.6909, 0.9937], ["S", 0.4925, 0.6901, 0.1116], ["W", 0.6607, 0.1892, 0.0539], ["S", 0.3249, 0.8558, 0.9947], ["S", 0.3273, 0.8571, 0.1116], ["W", 0.8261, 0.5246, 0.0547], ["S", 0.4954, 0.1905, 0.9947], ["S", 0.4947, 0.1925, 0.1106], ["W", 0.9921, 0.8553, 0.0541], ["S", 0.6618, 0.5242, 0.9946], ["S", 0.6575, 0.5231, 0.1127], ["W", 0.9937, 0.3565, 0.054], ["S", 0.6618, 0.0242, 0.9947], ["S", 0.6602, 0.0221, 0.112], ["Sr", 0.5417, 0.425, 0.2848], ["O", 0.0383, 0.2319, 0.3183], ["O", 0.1436, 0.579, 0.3064], ["Sr", 0.551, 0.4562, 0.7123], ["Sr", 0.9305, 0.9901, 0.2745], ["O", 0.1886, 0.8823, 0.526], ["O", 0.6083, 0.0481, 0.5711], ["O", 0.1593, 0.4191, 0.4048], ["O", 0.9461, 0.8484, 0.4585], ["O", 0.0039, 0.1351, 0.8202], ["O", 0.096, 0.0159, 0.364], ["Sr", 0.9734, 0.8769, 0.5538], ["O", 0.5784, 0.4341, 0.4978], ["Sr", 0.4444, 0.5913, 0.4902], ["Zr", 0.657, 0.534, 0.5676], ["O", 0.0208, 0.4693, 0.7816], ["Sr", 0.6912, 0.6242, 0.8233], ["Sr", 0.9293, 0.5427, 0.6291], ["Sr", 0.7011, 0.2752, 0.5179], ["O", 0.3181, 0.1646, 0.8975], ["O", 0.4976, 0.9676, 0.8853], ["Sr", 0.8688, 0.2767, 0.373], ["O", 0.1812, 0.0919, 0.2553], ["Sr", 0.2638, 0.4899, 0.6133], ["Sr", 0.5339, 0.9552, 0.4179], ["Zr", 0.4479, 0.0315, 0.7534], ["Sr", 0.3612, 0.2326, 0.5476], ["Sr", 0.3486, 0.0505, 0.2064], ["O", 0.0178, 0.8491, 0.8195], ["O", 0.5306, 0.6486, 0.2875], ["Zr", 0.1596, 0.2358, 0.377], ["Sr", 0.2242, 0.0869, 0.6681], ["O", 0.0244, 0.8078, 0.6385], ["O", 0.2623, 0.9184, 0.7105], ["O", 0.4154, 0.7256, 0.3698], ["Zr", 0.5905, 0.1557, 0.6361], ["O", 0.8084, 0.2745, 0.6532], ["Sr", 0.7993, 0.5823, 0.4502], ["O", 0.9028, 0.7617, 0.2423], ["O", 0.6712, 0.4237, 0.7843], ["Zr", 0.8819, 0.9288, 0.4079], ["Sr", 0.408, 0.7054, 0.8503], ["O", 0.2425, 0.8849, 0.287], ["Sr", 0.13, 0.6404, 0.5082], ["O", 0.3138, 0.7536, 0.5876], ["Sr", 0.1994, 0.96, 0.4429], ["Sr", 0.9655, 0.1581, 0.6503], ["O", 0.7066, 0.7223, 0.5402], ["O", 0.8447, 0.332, 0.8825], ["O", 0.102, 0.1371, 0.5763], ["O", 0.5255, 0.9874, 0.2254], ["O", 0.4583, 0.4967, 0.5773], ["Sr", 0.7861, 0.3213, 0.7445], ["O", 0.6411, 0.1136, 0.7893], ["O", 0.385, 0.0421, 0.3833], ["Sr", 0.0075, 0.716, 0.3116], ["Sr", 0.5675, 0.256, 0.8546], ["O", 0.8174, 0.8121, 0.3428], ["Zr", 0.2993, 0.0667, 0.3225], ["O", 0.0941, 0.6762, 0.4098], ["Zr", 0.9325, 0.9491, 0.788], ["O", 0.5952, 0.3161, 0.5931], ["Sr", 0.0762, 0.2428, 0.499], ["O", 0.8257, 0.1231, 0.2301], ["Sr", 0.1085, 0.7286, 0.7649], ["Sr", 0.586, 0.8155, 0.7378], ["Sr", 0.5856, 0.8144, 0.5934], ["O", 0.9473, 0.1313, 0.4206], ["O", 0.5984, 0.5334, 0.3822], ["O", 0.5193, 0.4538, 0.8791], ["O", 0.4044, 0.803, 0.4902], ["O", 0.7809, 0.7394, 0.7413], ["O", 0.4889, 0.1754, 0.2852], ["O", 0.3382, 0.2761, 0.3427], ["O", 0.2186, 0.4574, 0.8577], ["O", 0.2449, 0.2188, 0.4492], ["Zr", 0.6011, 0.7001, 0.3565], ["Zr", 0.6532, 0.134, 0.275], ["O", 0.6667, 0.0407, 0.3351], ["O", 0.4186, 0.689, 0.671], ["O", 0.3783, 0.822, 0.7777], ["O", 0.1558, 0.6775, 0.8608], ["Zr", 0.3926, 0.9419, 0.5412], ["O", 0.5186, 0.2093, 0.7008], ["Sr", 0.4, 0.7753, 0.2733], ["O", 0.7979, 0.9117, 0.6356], ["Zr", 0.8629, 0.8013, 0.6729], ["O", 0.8654, 0.5509, 0.5412], ["O", 0.3723, 0.0321, 0.6104], ["O", 0.36, 0.1032, 0.8021], ["Sr", 0.7615, 0.0739, 0.8583], ["O", 0.1937, 0.4716, 0.526], ["O", 0.4649, 0.5713, 0.7777], ["Sr", 0.4967, 0.2891, 0.4198], ["O", 0.5278, 0.9707, 0.682], ["O", 0.1405, 0.6216, 0.6817], ["O", 0.7341, 0.5931, 0.644], ["O", 0.4134, 0.3087, 0.2119], ["Sr", 0.2331, 0.9284, 0.871], ["O", 0.9935, 0.9978, 0.7137], ["Zr", 0.2068, 0.6036, 0.3765], ["O", 0.8081, 0.3381, 0.2875], ["O", 0.2196, 0.3209, 0.6825], ["O", 0.7487, 0.3376, 0.4315], ["Zr", 0.0549, 0.4758, 0.8532], ["O", 0.456, 0.106, 0.4918], ["O", 0.7332, 0.8717, 0.8187], ["Zr", 0.3163, 0.805, 0.6603], ["Sr", 0.2441, 0.5072, 0.736], ["Sr", 0.0162, 0.3639, 0.2519], ["Sr", 0.2736, 0.2843, 0.8294], ["O", 0.6738, 0.8314, 0.4218], ["H", 0.9092, 0.7458, 0.2071], ["H", 0.4065, 0.3629, 0.1854], ["H", 0.7743, 0.076, 0.2001], ["H", 0.2362, 0.1901, 0.2448], ["H", 0.8375, 0.3415, 0.9186], ["H", 0.4945, 0.9632, 0.9215], ["H", 0.49, 0.4419, 0.9135], ["H", 0.3158, 0.2058, 0.9289]]}, "structure_after_r2scan": {"lattice_angstrom": [[10.97, 0.0, 0.0], [-5.485, 9.5, 0.0], [0.0, 0.0, 26.584]], "sites_fractional": [["W", 0.1674, 0.7273, 0.0528], ["S", 0.836, 0.397, 0.9946], ["S", 0.8354, 0.3946, 0.1122], ["W", 0.336, 0.0624, 0.0527], ["S", 0.0011, 0.7284, 0.994], ["S", 0.002, 0.7279, 0.1125], ["W", 0.1689, 0.2288, 0.0527], ["S", 0.8359, 0.8951, 0.9941], ["S", 0.8349, 0.8952, 0.1126], ["W", 0.3352, 0.5624, 0.0521], ["S", 0.0023, 0.2285, 0.9937], ["S", 0.0032, 0.2288, 0.1122], ["W", 0.5033, 0.896, 0.0525], ["S", 0.1676, 0.5614, 0.9935], ["S", 0.1694, 0.5616, 0.112], ["W", 0.5035, 0.3967, 0.0522], ["S", 0.1669, 0.0599, 0.9947], ["S", 0.1693, 0.0628, 0.1122], ["W", 0.6691, 0.7282, 0.0532], ["S", 0.3355, 0.395, 0.9931], ["S", 0.3355, 0.3967, 0.1106], ["W", 0.836, 0.0622, 0.0531], ["S", 0.5033, 0.729, 0.9933], ["S", 0.5015, 0.7286, 0.1116], ["W", 0.6696, 0.2278, 0.0527], ["S", 0.3337, 0.8946, 0.9939], ["S", 0.3358, 0.894, 0.1114], ["W", 0.8345, 0.5626, 0.0535], ["S", 0.5032, 0.2285, 0.9933], ["S", 0.5048, 0.2307, 0.1108], ["W", 0.0015, 0.8944, 0.0536], ["S", 0.6704, 0.5634, 0.9936], ["S", 0.6677, 0.5617, 0.1126], ["W", 0.0028, 0.3951, 0.0531], ["S", 0.671, 0.0626, 0.9936], ["S", 0.6689, 0.0615, 0.112], ["Sr", 0.5394, 0.4403, 0.2901], ["O", 0.0576, 0.2578, 0.3255], ["O", 0.17, 0.6059, 0.3149], ["Sr", 0.5051, 0.4056, 0.7096], ["Sr", 0.9508, 0.0158, 0.2786], ["O", 0.1813, 0.8565, 0.5235], ["O", 0.5993, 0.0179, 0.5648], ["O", 0.2059, 0.4584, 0.4108], ["O", 0.9516, 0.8682, 0.4622], ["O", 0.9806, 0.0963, 0.8141], ["O", 0.1082, 0.0343, 0.3664], ["Sr", 0.9761, 0.8455, 0.5567], ["O", 0.5714, 0.4219, 0.499], ["Sr", 0.3793, 0.5132, 0.4884], ["Zr", 0.641, 0.51, 0.5695], ["O", 0.9986, 0.4641, 0.7803], ["Sr", 0.6662, 0.5796, 0.8209], ["Sr", 0.9006, 0.4953, 0.6279], ["Sr", 0.701, 0.2652, 0.5164], ["O", 0.3021, 0.1407, 0.8886], ["O", 0.4967, 0.9399, 0.8832], ["Sr", 0.8882, 0.3059, 0.3774], ["O", 0.2018, 0.1257, 0.2557], ["Sr", 0.2411, 0.4436, 0.6182], ["Sr", 0.5488, 0.975, 0.4183], ["Zr", 0.4301, 0.994, 0.7472], ["Sr", 0.3578, 0.2032, 0.5474], ["Sr", 0.368, 0.0783, 0.21], ["O", 0.021, 0.8263, 0.8223], ["O", 0.5435, 0.668, 0.2897], ["Zr", 0.1745, 0.2594, 0.3853], ["Sr", 0.2109, 0.0541, 0.6653], ["O", 0.0007, 0.7648, 0.64], ["O", 0.2491, 0.88, 0.7028], ["O", 0.4407, 0.7641, 0.3665], ["Zr", 0.5751, 0.1203, 0.632], ["O", 0.7903, 0.2345, 0.6525], ["Sr", 0.7919, 0.5898, 0.4537], ["O", 0.9297, 0.7957, 0.2425], ["O", 0.6227, 0.3714, 0.7824], ["Zr", 0.899, 0.9487, 0.4078], ["Sr", 0.4027, 0.679, 0.8449], ["O", 0.2488, 0.9069, 0.2839], ["Sr", 0.109, 0.6086, 0.5095], ["O", 0.3184, 0.7282, 0.5798], ["Sr", 0.1961, 0.9374, 0.4412], ["Sr", 0.9429, 0.117, 0.6624], ["O", 0.7187, 0.7102, 0.5512], ["O", 0.8421, 0.2981, 0.8802], ["O", 0.0897, 0.1024, 0.5884], ["O", 0.5505, 0.0204, 0.2269], ["O", 0.439, 0.4655, 0.5771], ["Sr", 0.7611, 0.2978, 0.7416], ["O", 0.6276, 0.0757, 0.7806], ["O", 0.3851, 0.0429, 0.3823], ["Sr", 0.015, 0.7202, 0.3125], ["Sr", 0.5471, 0.2169, 0.8512], ["O", 0.8298, 0.8239, 0.3442], ["Zr", 0.3031, 0.0825, 0.3243], ["O", 0.0869, 0.6826, 0.4094], ["Zr", 0.9187, 0.904, 0.7878], ["O", 0.5953, 0.2951, 0.5916], ["Sr", 0.0451, 0.1901, 0.5109], ["O", 0.8498, 0.1574, 0.2339], ["Sr", 0.0664, 0.704, 0.7514], ["Sr", 0.5763, 0.7942, 0.7331], ["Sr", 0.577, 0.7879, 0.5956], ["O", 0.9661, 0.153, 0.4234], ["O", 0.5991, 0.5481, 0.3864], ["O", 0.5663, 0.4324, 0.8948], ["O", 0.3624, 0.7702, 0.474], ["O", 0.8117, 0.696, 0.7459], ["O", 0.5012, 0.1977, 0.2881], ["O", 0.3482, 0.2886, 0.3487], ["O", 0.204, 0.4237, 0.8392], ["O", 0.2539, 0.2434, 0.4582], ["Zr", 0.6135, 0.7198, 0.3591], ["Zr", 0.6739, 0.1699, 0.2781], ["O", 0.6886, 0.0812, 0.3384], ["O", 0.3998, 0.6528, 0.6695], ["O", 0.357, 0.7877, 0.7755], ["O", 0.1562, 0.6414, 0.8748], ["Zr", 0.3854, 0.9124, 0.535], ["O", 0.4986, 0.1708, 0.6953], ["Sr", 0.4159, 0.8032, 0.2774], ["O", 0.7524, 0.8721, 0.658], ["Zr", 0.84, 0.7565, 0.6751], ["O", 0.857, 0.536, 0.5416], ["O", 0.3637, 0.0099, 0.6018], ["O", 0.3436, 0.0647, 0.7958], ["Sr", 0.7512, 0.0445, 0.8485], ["O", 0.1453, 0.421, 0.5336], ["O", 0.4637, 0.5557, 0.7753], ["Sr", 0.502, 0.2894, 0.4212], ["O", 0.5085, 0.9333, 0.6748], ["O", 0.1235, 0.5804, 0.6728], ["O", 0.7064, 0.5536, 0.648], ["O", 0.4251, 0.3344, 0.2093], ["Sr", 0.2337, 0.8931, 0.8647], ["O", 0.9894, 0.9579, 0.7154], ["Zr", 0.2376, 0.6425, 0.386], ["O", 0.8312, 0.373, 0.2913], ["O", 0.2276, 0.2938, 0.6953], ["O", 0.7498, 0.3478, 0.4328], ["Zr", 0.0464, 0.4523, 0.8497], ["O", 0.4531, 0.0869, 0.4887], ["O", 0.7186, 0.8311, 0.8152], ["Zr", 0.3003, 0.7657, 0.6539], ["Sr", 0.2347, 0.495, 0.7394], ["Sr", 0.0451, 0.3939, 0.2615], ["Sr", 0.2335, 0.2251, 0.8111], ["O", 0.6938, 0.8627, 0.4204], ["H", 0.9623, 0.7951, 0.209], ["H", 0.4687, 0.4108, 0.1856], ["H", 0.7869, 0.0992, 0.2075], ["H", 0.2586, 0.2235, 0.2456], ["H", 0.8235, 0.323, 0.913], ["H", 0.4941, 0.9321, 0.9194], ["H", 0.4748, 0.3908, 0.9104], ["H", 0.289, 0.1784, 0.9194]]}, "definitions": "The barrier for holes is the channel's valence edge less the insulator's, and that for electrons is the insulator's conduction edge less the channel's. By our own rule, the glass's valence edge passes over one filled level for every 20 anions, which in oxides usually puts it 0.2 to 0.7 eV under the highest, and with nitrogen can put it further. Its conduction edge passes over up to as many empty levels that are spread over fewer than ten atoms.", "run_times": ["r²SCAN and HSE06 on the channel in our DFT code, 2 runs (3 to 12 atoms): 22 to 28 s each on 16 vCPUs (AMD EPYC, Intel Xeon).", "melt, quench and vibrations of the glass with PET-MAD, 6 runs (99 atoms): 1,698 to 3,676 s each on 4 vCPUs (AMD EPYC).", "r²SCAN relaxation of the glass in our DFT code, 6 runs (99 atoms): 137 to 946 s each on 16 vCPUs (AMD EPYC, Intel Xeon).", "levels of the glass in our DFT code, once with HSE06 and twice with dielectric-dependent PBE0, 6 runs (99 atoms): 280 to 644 s each on 16 vCPUs (AMD EPYC, Intel Xeon).", "melt and quench of the film with PET-MAD, 16 runs (120 atoms): 625 to 4,192 s each on 4 vCPUs (AMD EPYC, Intel Xeon).", "relaxation of the sheet on the film with PET-MAD and D3, 16 runs (156 atoms): 292 to 916 s each on 4 vCPUs (AMD EPYC).", "r²SCAN+rVV10 relaxation of the stack in our DFT code, 15 runs (156 atoms): 89 to 146 s each on 16 vCPUs (AMD EPYC, Intel Xeon).", "r²SCAN+rVV10 relaxation of the stack in our DFT code, with no result as it stopped with an error, 2 runs: 159 to 172 s each on 16 vCPUs (AMD EPYC)."]}